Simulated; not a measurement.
{"formula": "RbCdBr2F", "space_group": "P2_1/m", "property": "refractive index and optical absorption", "method": {"name": "r²SCAN+rVV10 by independent particles, moved to HSE06's gap, without excitons, local fields, phonons or spin–orbit coupling", "program": "dft", "known_error": "In our tests on 54 crystals with direct gaps over 1.2 eV, it missed the refractive index measured below the gap by 3% on average, while Abbe numbers were about a quarter too high, and absorption near the edge was often only half the measured."}, "notes": ["The onsets rest on HSE06's gap, which is too narrow in such halides, and leave out excitons, which lower a real edge and so take back part of that error. In our tests on five, that gap lay from 1.5 eV under the measured edge of absorption to 0.3 above it.", "The remaining notes are on the crystal's structure and ground state.", "The gap of a halide in r²SCAN+rVV10 is typically 25 to 35% too narrow, by our tests."], "values": {"refractive_index_at_long_wavelengths": 1.78, "electronic_permittivity": 3.17, "refractive_index_at_589_nm": 1.82, "refractive_index_at_589_nm_by_polarisation": {"nearly perpendicular to the bc plane": 1.77, "at 9° from c": 1.82, "along b": 1.86}, "birefringence_at_long_wavelengths": 0.077, "birefringence_at_589_nm": 0.088, "abbe_number": 30, "onset_of_direct_absorption_at_1_per_μm_eV": 4.42, "onset_above_band_gap_eV": 0.21, "onset_of_direct_absorption_at_10_per_μm_eV": 5.11, "direct_absorption_at_589_nm_per_μm": 0, "efficiency_of_an_ideal_solar_cell_0.5_μm_thick_by_direct_absorption_percent": 0.0}, "structure": {"cell": {"a": 7.759, "b": 4.202, "c": 8.624, "beta": 104.94}, "sites": [["Rb", "2e", 0.1314, 0.25, 0.3464], ["Cd", "2e", 0.351, 0.25, 0.8161], ["Br", "2e", 0.5874, 0.25, 0.3669], ["Br", "2e", 0.716, 0.25, -0.0228], ["F", "2e", 0.081, 0.25, 0.6748]], "relaxed_in": "r²SCAN+rVV10", "starting_structure": "a calculated one from the Alexandria database"}, "ground_state": {"method": "r²SCAN+rVV10", "program": "dft", "energy_above_hull_meV_per_atom": 41, "magnetic_order": "none"}, "notes_on_the_results": {"notes": ["Every transition is moved up by 0.69 eV, which makes the least direct gap 4.37 eV, as in HSE06. The band gap in HSE06 is 4.21 eV, and without phonons nothing is absorbed between the two.", "The transition across r²SCAN+rVV10's least direct gap, at Γ, is allowed: its Kane energy 2|p|²/m is 1.43 eV, as a mean over polarisations.", "Some polarisation reaches 1 per μm at 4.37 eV, and at 4.98 eV all of them do, a spread of 0.61 eV. The first polarisation lies along c and the last perpendicular to the bc plane, 90° apart.", "Up to 11 eV, the mean ε₂, smoothed by 0.1 eV, has peaks of 2.2 at 6.2 eV, 4.5 at 8.0 eV and 4.3 at 9.6 eV."]}, "run_times": {"this_property": ["HSE06 single point with band energies (10 atoms, 30 k-points, bands at 7 k-points): 30 s on 16 vCPUs (Intel Xeon).", "r²SCAN+rVV10 single point with independent-particle optics (10 atoms, 72 k-points, 36-point k-mesh for the optics, 99 bands, k·p interpolation between the k-points): 94 s on 4 vCPUs (Intel Xeon).", "r²SCAN+rVV10 single point with independent-particle optics (10 atoms, 72 k-points, 1 k-point for the optics, 25 empty bands): 42 s on 4 vCPUs (Intel Xeon).", "Together these used 17 vCPU-minutes."]}}